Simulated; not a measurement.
{"formula": "Pt0.75Ni0.25Te2", "space_group": "P-3m1", "property": "random alloy", "of": {"alloy": "Pt1-xNixTe2", "x": 0.25}, "method": {"name": "r²SCAN+rVV10 on a special quasirandom cell of 60 atoms, at 0 K and without the entropy of mixing", "program": "The DFT code, and icet 4.0 for the arrangement", "known_error": "We have no test on such alloys, and in our tests on eight alloys of two metals, the mixing energy missed the measured or fitted one by 17 meV per atom on average, and by 48 in Cu–Au."}, "notes": ["Neither end member was found to have moments, and the cell was calculated without spin.", "The distances are means over each shared site's 6 nearest atoms.", "The formation energy is relative to ferromagnetic fcc Ni, fcc Pt and trigonal Te."], "structure": {"cell": {"a": 3.995, "c": 5.315}, "sites": [[{"Pt": 0.75, "Ni": 0.25}, "1a", 0, 0, 0], ["Te", "2d", "1/3", "2/3", 0.2538]], "relaxed_in": "r²SCAN+rVV10", "starting_structure": "one between the relaxed PtTe2 and NiTe2, both begun in the structure of PtTe2, which is a measured one from the Crystallography Open Database"}, "values": {"mixing_energy_meV_per_atom": 5.4, "interaction_parameter_eV_per_shared_site": 0.086, "formation_energy_eV_per_atom": -0.376, "density_g_per_cm3": 9.41, "volume_Å3_per_atom": 24.48, "volume_above_vegards_law_percent": 0.4, "mean_nearest_neighbour_distances_Å": {"Pt–Te": 2.69, "Ni–Te": 2.61}}, "ground_state": {"method": "r²SCAN+rVV10", "program": "dft", "energy_above_hull_meV_per_atom": 5}, "notes_on_the_results": {"notes": ["The mixing energy takes the end members on their usual meshes, and would be 5.4 meV per atom with them on the cell's own k-points. In our tests on small cells of metals, the k-points left errors of up to 4 meV per atom in the mixing energy.", "The structure is the supercell's average, in PtTe2's symmetry, and the atoms lie up to 0.11 Å from its sites. A learned potential took the relaxation's first steps, and DFT finished it.", "Another structure of this formula, one from Alexandria in space group C2/m, is level with the crystal, and has nearly the same volume."]}, "run_times": {"this_property": ["r²SCAN+rVV10 single point, 11 runs: from 4 s (3 atoms, 144 k-points, spin-polarised) to 9 s (3 atoms, 486 k-points, spin-polarised, light settings) on 4 vCPUs, summing to 74 s.", "r²SCAN+rVV10 single point, 5 runs: from 7 s (6 atoms, 288 k-points, spin-polarised, light settings) to 5.3 min (60 atoms, 80 k-points) on 16 vCPUs (AMD EPYC), summing to 6.1 min.", "r²SCAN+rVV10 relaxation, 3 runs (3 atoms): from 8 s (486 k-points, 8 steps) to 58 s (3,757 k-points, 6 steps) on 4 vCPUs, summing to 79 s.", "r²SCAN+rVV10 relaxation, 4 runs (6 steps): from 16 s (3 atoms, 3,757 k-points) to 4.4 min (60 atoms, 36 k-points) on 16 vCPUs (AMD EPYC), summing to 5.6 min.", "r²SCAN+rVV10 single point with band energies, 2 runs (3 atoms, 800 k-points): 8 s (bands at 359 k-points) and 10 s (bands at 406 k-points) on 4 vCPUs (AMD EPYC).", "r²SCAN+rVV10 single point with density of states (3 atoms, 2,156 k-points): 14 s on 4 vCPUs (Intel Xeon Platinum 8488C).", "r²SCAN+rVV10+SOC single point with density of states (3 atoms, 2,156 k-points): 9 s on 16 vCPUs (AMD EPYC).", "The learned potential PET-OMat, first guess at the structure, which DFT may not use (3 atoms): 8 s on 4 vCPUs (Intel Xeon).", "The learned potential PET-MAD, relaxations of the shaken end members, with the choice of their supercell (60 atoms): 24 s on 4 vCPUs (Intel Xeon).", "icet and the learned potential PET-MAD, search for a special quasirandom structure, and its relaxation to start DFT from (60 atoms): 18 s on 4 vCPUs (Intel Xeon).", "Together these used 3.4 vCPU-hours.", "Of these, the runs added for a random alloy's supercell (methods run: r²SCAN+rVV10, a learned potential) used 3.4 vCPU-hours.", "A calculation may also rest on runs that weren't added for it.", "Its runs, timed or not, include those on its pure end members."]}}